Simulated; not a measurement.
{"formula": "LaCuOSe", "space_group": "P4/nmm", "property": "point defect", "of": {"defect": "O vacancy"}, "method": {"name": "r²SCAN supercell at one k-point, searched from several starting structures in PBEsol, corrected for its size, and set against HSE06's band edges", "program": "VASP 6.6.1, with our DFT code for the band edges and the permittivity, and pydefect 0.10.1 for the correction", "known_error": "Seven anion vacancies' levels were 0.6 eV from measured ones on average; formation energies were 0.5 eV off for Schottky and Frenkel pairs, nearly all in halides, and a like calculation of neutral oxygen vacancies was 0.8 eV off."}, "notes": ["Charges from +2 to 0 were calculated, in a supercell of 64 atoms whose images lie 11.5 Å apart. There, at one mean-value k-point, away from Γ, VASP relaxed five defect structures with PBEsol, and then, with r²SCAN, the best at each charge that the defect held. A relaxation stops, often at its first step in the second functional, once it is predicted to gain under 4 meV more in the first or 8 meV in the second, and that gain is counted. One that runs out of steps may have up to 50 meV left. The size correction (after Kumagai and Oba) uses a static permittivity of 17 to 21 by axis.", "O₂ is taken as no richer than at 1000 K and 1 bar, and all else is at 0 K.", "The remaining notes are on the crystal's structure and ground state.", "r²SCAN puts Cu's and Ag's filled d levels too high, so such a compound's gap is typically 0.6 to 1.1 eV too narrow, and can close."], "caution": "Some of these results are doubtful; see the notes after them.", "structure": {"origin_choice": 2, "cell": {"a": 4.057, "c": 8.815}, "sites": [["La", "2c", 0.25, 0.25, 0.3596], ["Cu", "2a", 0.75, 0.25, 0], ["O", "2b", 0.75, 0.25, 0.5], ["Se", "2c", 0.25, 0.25, 0.8331]], "relaxed_in": "r²SCAN", "starting_structure": "a measured one from the Crystallography Open Database"}, "values": {"host_band_gap_eV": 2.71, "stable_charges": [2, 1, 0], "further_charges_may_be_stable": true, "transition_levels": [{"charges": "+2/+1", "above_valence_band_eV": 0.94, "below_conduction_band_eV": 1.78}, {"charges": "+1/0", "above_valence_band_eV": 1.91, "below_conduction_band_eV": 0.8}], "formation_energy_with_fermi_level_at_valence_band_top_eV": {"+2": 0.4, "+1": 1.34, "0": 3.25}, "formation_energy_with_fermi_level_in_mid_gap_eV": 2.7, "growth_for_these_energies": {"favours_the_defect": "most", "chemical_potentials_from_elements_at_0_K_eV": {"O": -3.29}, "in_equilibrium_with": ["elemental Cu", "solid La₃CuO₂Se₃ (structure by analogy)"]}, "opposite_growth": {"chemical_potentials_from_elements_at_0_K_eV": {"O": -1.59}, "in_equilibrium_with": ["solid Cu₃Se₂ from the Materials Project", "solid La₄CuO₇ from Alexandria", "solid La₂O₂(SeO₃) from our own calculations"], "adds_to_formation_energy_eV": 1.7}, "unpaired_electrons": {"+2": 0, "+1": 1, "0": 0}, "capture_of_a_carrier": {"charge_before": 2, "captures": "electron", "zero_phonon_line_eV": 1.78, "relaxation_energy_eV": 0.46, "mean_phonon_energy_meV": 34, "huang_rhys_factor": 13.7, "classical_barrier_to_nonradiative_capture_eV": 0.93, "emission_peak_if_radiative_eV": 1.31, "emission_width_at_300_K_eV": 0.39}}, "ground_state": {"method": "r²SCAN", "program": "our DFT code", "energy_above_hull_meV_per_atom": 0, "magnetic_order": "none"}, "notes_on_the_results": {"notes": ["Aligned by the mean electrostatic potential, HSE06's valence-band top lies 0.59 eV below r²SCAN's, and its conduction-band bottom 0.26 eV above r²SCAN's, whose gap is 1.86 eV with the supercell's settings. Unless it is said below, a deep level stays put while those edges move, so its depth changes by that edge's shift.", "At a charge of +2, its 4 nearest La (at first 2.38 Å away) move about 0.2 Å outwards, and its 4 nearest O (at first 2.87 Å away) move about 0.15 Å inwards. At a charge of +1, with one unpaired electron and 81% of the atoms' spin on four La, its 4 nearest La (at first 2.38 Å away) move about 0.1 Å outwards, and its 4 nearest O (at first 2.87 Å away) move about 0.1 Å inwards. At a charge of 0, its 4 nearest La (at first 2.38 Å away) move about 0.05 Å outwards, and its 4 nearest O (at first 2.87 Å away) move about 0.05 Å inwards.", "At a charge of +2 the defect can capture an electron from the conduction-band bottom, which frees 1.78 eV. The atoms then move, by 2.5 amu^½ Å in mass-weighted distance, and give 0.46 eV to phonons, so the emission peaks at 1.31 eV. Of that relaxation, 0.18 eV is the correction for the cell's size, mostly for the ions' polarisation beyond it. The motion and its forces are only those within the cell. By the forces that set off that motion, the phonons' mean energy is 34 meV, and so the Huang–Rhys factor is 14. That makes the band 0.30 eV wide at half its height in the cold, and 0.39 eV at 300 K. The two states' parabolas cross 0.93 eV up, which is the classical barrier to capture without light. Any error in HSE06's gap passes into these energies. Stiff modes rule the phonons' mean energy, so the Huang–Rhys factor is a lower bound. In our tests in GaN, this method's emission peaks were 0.15 to 0.9 eV too low.", "Much of the conduction-band bottom lies on La, whose 4f levels r²SCAN misplaces, so the defect's levels are less sure than usual. No run was made at a negative charge, since the search stops where PBEsol shows no level of the defect's own for more electrons, so such a state isn't ruled out.", "HSE06 often makes so wide a gap too narrow, by a few tenths of an eV or, in the widest, by over 2 eV, so levels may lie further from one edge or both than is given, and one just inside the true gap may be missed. The edges' error also passes into the formation energies of charged states, and of those with a shallow or localised carrier."]}, "run_times": {"this_property": ["Our DFT code, r²SCAN single point (8 atoms, 64 k-points): 8 s on 4 vCPUs (AMD EPYC).", "Our DFT code, HSE06 single point with band energies (8 atoms, 64 k-points, bands at 2 k-points): 39 s on 16 vCPUs (AMD EPYC).", "Our DFT code, r²SCAN single point with band energies (8 atoms, 128 k-points, bands at 4 k-points): 8 s on 4 vCPUs (AMD EPYC).", "Our DFT code, r²SCAN DFPT Γ-point phonons, permittivity and Born charges with their ground state (8 atoms, 100 k-points, further k-points of its own for the field's response): 32 s on 16 vCPUs (AMD EPYC).", "pydefect, finite-size charge corrections, 7 runs: 2 to 3 s each on 4 vCPUs, summing to 16 s.", "Its runs, timed or not, include those on the perfect crystal, and any on an element, but not those behind its hull of competing phases."]}}